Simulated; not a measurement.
{"film": "IrSi", "face": "IrSi(011)", "precursor": "Ir(C2H4)2Cp", "co_reactants": ["Si2Cl6", "H2"], "abbreviations": {"CpH": "cyclopentadiene, C5H6", "Cp": "cyclopentadienyl, C5H5"}, "about": "A calculated cycle of thermal atomic layer deposition (ALD), in growth on one face of the film itself, so it says nothing of nucleation on another material. Its values are calculated, and use a measurement only where they say so. The precursor and the process may never have been tried, and volatility wasn't calculated. * marks an adsorbed species, (g) a gas and (s) a solid. Formulas show which atoms are joined, and no multiple bonds.", "caveat": "In rev-vdW-DF2's tests of this slab with Cl, CO and an adatom, a finer k-mesh than the energies' moved an energy of adsorption by up to 0.03 eV (1.6%), and more held layers by 0.07 eV (4.1%), where the percentages are of those energies' mean size.", "series": ["Thermal ALD on IrSi(011) with Si2Cl6 and then H2, in which the metal's precursor changes", "Thermal ALD on IrSi(011) from Ir(C2H4)2Cp, in which the co-reactant changes", "Thermal ALD from Ir(C2H4)2Cp and Si2Cl6 and then H2, in which the film or its face changes"], "conditions": "Ir(C2H4)2Cp at 10 Pa for 2 s, then Si2Cl6 at 100 Pa for 10 s, then H2 at 100 Pa for 10 s, each followed by 5 s in vacuum.", "method": {"slab": "The slab was cut from the crystal at rev-vdW-DF2's lattice (a = 5.556, b = 3.295, c = 6.265 Å), and is 7.4 Å thick, with its lowest 50% of atoms held and Si outermost. In rev-vdW-DF2 it had the lowest surface energy, by only 1 to 3%, of 38 endings of 9 low-index faces that aren't polar, each in its smallest cell, at chemical potentials midway between those of the film's equilibria with its two neighbouring solids.", "dft": "Plane-wave PAW DFT in our DFT code. Each adsorbed fragment and each step was calculated alone on a slab about 11 to 14 Å wide. Learned potentials proposed poses and paths, and rev-vdW-DF2 gave the structures and the adsorbates' harmonic vibrations. r²SCAN+rVV10, optB88-vdW and RPBE are single points on those. optB88-vdW is close kin to rev-vdW-DF2, so their agreement shows little. RPBE has no dispersion, and can leave a molecule unbound on those structures, which acts as a false barrier to its landing, so its kinetics means little for bulky precursors.", "network": "The steps were listed by rule: the loss of each ligand, the scissions of small fragments, chosen transfers of H and of ligands, and the ways to volatile products. A step outside that list may be faster. A metal complex or silane that any of our cycles doses is taken only in the pose in which it lands, even where a step makes it on the face. Some have a form that is lower by 0.2 to about 2 eV, so such a step can be far too slow. A larger ligand breaks down only by the one or two routes that a rough search with the learned potential PET-MAD found easiest, and takes H in one order. That choice matters: for one Ru precursor, adding other cycles' carbon fragments cut the growth 7 to 600 times, and the precursor's own deposition thousands of times.", "rates": "Harmonic transition-state theory, on the adsorbates' own modes less a saddle's lowest, with those under 50 cm⁻¹ raised to that, and ideal gases with their full entropy. There's no tunnelling, and equivalent paths count once. Diffusion and a molecule's landing in its adsorbed state are assumed to have no barrier. An atom joins or leaves a solid, with no barrier, as a bare adatom. On a flat face a lone one usually lies well above the solid, so the last ligand may leave more easily at a real step or island. A metal atom can also do so with one of the face's O, as at a kink, and in a further run with one halogen. Either can give etching, which may or may not be real. Where DFT's layers of a compound film's own elements, or of Al or Zn, gather into islands, atoms also pass straight between those and the solids, which can speed etching as well as growth, though a step's values are a lone adatom's. Other atoms first have to leave theirs.", "simulation": "Our own mean-field rate equations, with 15 sites a nm² and nothing fitted to measurements, ran from the clean face for up to 100 cycles. Residues can go on building up for thousands, so even a growth that isn't marked as still changing may later fall, or stop. By-products never return, one with a metal, Si or B but no C or H leaves no faster than its vapour pressure in that functional allows (where it isn't also a reactant, and the calculated solids and 100 Pa of O2 can make it up; RPBE's is often many powers of ten above the others', and can give false etching), and the face keeps its structure. In a cycle, residues stay on top and block the face, and a solid that their chemical potentials favour is only noted. The precursor was also run by itself, on the steps that all its cycles on this face share, and once more with its metal's carbides, nitrides, oxides and phosphides free to grow and one atomic layer of the film within reach. Any carbon of its own can also become graphite, with no barrier, in a third such run, and in no other. In those three its own O, and its N except on a nitride, are crowded as its other fragments are. No other solid has a surface of its own, so the model can miss the growth of an oxide that ends a real window. The cycles ended sooner only where they repeated exactly, or were very slow to integrate. Any others are marked as still changing if their deposit varied by over 5% plus 0.005 atoms a nm² in the last 30, unless they swing. A swing's mean can depend on the time steps. The metal and each calculated compound of the film's two elements can grow, with no barrier to nucleation or to mixing, though a bare metal atom reaches a compound only through its pure solid, and one atomic layer of the earlier film can react in each cycle, or in the whole of a reactant's run by itself. Many windows rest on that depth. Si or B that nothing takes up stays adsorbed, so its dose limits itself by assumption. Bare foreign adatoms that are under 1e-20 a site name no solid, unless the face also holds islands of them, or bare carbon chains. A gas whose solids weren't calculated is assumed to have another halide's vapour pressure: IrCl3 takes IrI3's. In rev-vdW-DF2 at 300 °C, 37 pairs of one metal's like chlorides, bromides and iodides, of which at least one was under 100 Pa, differed by a mean 0.8 powers of ten (6% of the free energy of vaporisation), and Mo's and Rh's fluorides by up to 4.", "crowding": "A fragment's binding weakens as in DFT's layers of it, or of one with the same two or more atoms other than H, and steeply beyond the densest, which a small cell can make too sharp for a large ligand. Any other, and NH3, is raised by the layer's spreading pressure times its van der Waals footprint, and if it's volatile by at most its binding. Any attraction in DFT's layers is left out, unless single atoms gather into islands. A gas with a calculated vapour pressure counts as volatile above 1e-4 Pa, a sharp switch that can itself start or stop the growth. Only this cycle's own layers lend their curves, so another cycle on this face may crowd the same fragment differently. A molecule that may lie on top of the layer takes almost no room, so one that evaporates slowly can pile up past a layer. A metal complex's saddle is raised as its reactants are, and any other by the mean of its two sides. There are no hydrogen bonds between unlike species, so NH3 and H2O are hindered too much. In 5678 of our rev-vdW-DF2 calculations of a fragment or a saddle in a layer of another, made after this rule was chosen, the mean rise was 0.52 eV, and 0.80 eV by this rule, whose mean error was 0.50 eV (77% of the rises' mean size). 40% of those layers were of O, CO, Cl or F, and 75% on pure metals. A full layer can jam, since a step's products need their whole size in it, which can give a false lack of growth. Growth can be very sensitive to those sizes: making one residue 7% smaller cut one cycle's a hundredfold, and giving fragments that differ only in H their own sizes, in place of one, moved some onsets by over 200 K, in several functionals alike. The model also assumes that H crowds only H, that bare metal atoms crowd only each other, that a co-reactant's own O, N, halogen, Si, B, Al or Zn species crowd only each other (but for O beside a halide or oxide precursor), and that all the rest crowd each other. In DFT's layers those groups do crowd each other. The assumption stands in for a real layer's defects and for reactions on top of it, so the groups' amounts can add up to more than a real face holds. One further run has a single group. Where a layer was calculated in two cells, and its lone fragment binds more strongly in the wider one than in the narrower, that gain is left out, as is any smaller repulsion."}, "checks_against_measurements": ["This model missed our pass mark against published processes (70% of each outcome right, and temperatures within 50 K, better than guessing their median and 75% in order). So did an earlier version, whose cases guided its changes. It ran at its own doses, on flat faces, and is fitted to no case, but wasn't built blind to any. Growth counted, self-limited or not, at any temperature that the paper tried, unless one foreign solid stayed favoured. The figures are rev-vdW-DF2's. Its new cases are too few for a pass. Of 6 processes that grew the metal, it grew it in 3, but all of those are just old cases with one more dose. In 6 that grew an oxide or a nitride, it grew no metal, but nothing else either. For 7 precursors, its temperatures of decomposition were a mean 219 K from the published ones (42% of the absolute temperature; +162 K with its sign), or 120 K (23%; +40 K) if their carbon can become graphite, against 85 K for guessing their median. Many of the published ones are only upper bounds, and one is disputed. On the old cases, which are no test of the changes, it grew the metal in 19 of the 24 that did (RPBE in 4, and rev-vdW-DF2 in 2 if every adsorbate crowds every other), and wrongly in 3 of the 11 that didn't. It was off by 78 K (16%; +58 K) in 18 lowest reported temperatures of growth, against 47 K for guessing, and by 267 K (50%; +255 K) in 8 of decomposition, or 126 K (24%; +37 K) with graphite, against 86 K. Temperatures outside 50 to 650 °C count as those ends, and without graphite 9 of the 15 precursors didn't decompose below 650 °C. Most of the processes that grew the metal burn the ligands of Ru, Rh or Ir, and none confirms the model's growth from a chloride, or of a silicide or an aluminide.", "Against the tabulated enthalpies of 26 whole reactions of 12 precursors (halides, carbonyls and RuO₄), for each molecule of precursor, the mean absolute error was 1.57 eV (47% of the mean size) in rev-vdW-DF2, 1.59 (47%) in r²SCAN+rVV10, 1.94 (57%) in optB88-vdW and 1.76 (52%) in RPBE. Every one was too far uphill in every method, so the methods' spread doesn't show this error. VASP repeated three of them in all but RPBE, and was a further 0.05 to 0.36 eV uphill (2% to 13% of the error). In rev-vdW-DF2, 93 differences between them of over 0.3 eV (5.1 on average) were 15% off, and 95% had the right sign. So rev-vdW-DF2 missed our pass mark (0.5 eV and 15%). For 3 that burn two precursors' ligands, the mean absolute error was 5.53 eV (8.9% of the mean size) in rev-vdW-DF2, 4.46 (7.1%) in r²SCAN+rVV10, 5.67 (9.1%) in optB88-vdW and 4.88 (7.8%) in RPBE. So rev-vdW-DF2 missed our pass mark (the same).", "Against 15 barriers of small molecules on Ru, Rh, Ir and NiAl, derived from measurements (three are those of functionals that match molecular beams, one of them RPBE), the mean absolute error was 0.41 eV (46% of the mean size) in rev-vdW-DF2, 0.50 (55%) in r²SCAN+rVV10, 0.35 (39%) in optB88-vdW and 0.16 (18%) in RPBE. On average rev-vdW-DF2 put the 7 from the gas 0.56 eV (77%) too low, the 5 splittings on the surface 0.29 eV (31%) too low and the 3 recombinations 0.28 eV (22%) too high. In rev-vdW-DF2, 29 differences between them of over 0.2 eV (0.87 on average) were 58% off, and 86% had the right sign. So rev-vdW-DF2 missed our pass mark (0.2 eV and 25%, with differences under 50% off and 85% right in sign). RPBE met it. Trends between faces are barely tested. No measured case had a halogen, a precursor or a large ligand, or was on Mo or a silicide.", "Against 9 binding energies of H, O and small molecules on Ru, Rh and Ir, derived from measurements, the mean absolute error was 0.33 eV (29% of the mean size) in rev-vdW-DF2, 0.49 (43%) in r²SCAN+rVV10, 0.33 (29%) in optB88-vdW and 0.29 (25%) in RPBE. In rev-vdW-DF2, all of them were too strong. RPBE's error is mostly that of NH₃ and two alkanes, which it binds too weakly or not at all. In rev-vdW-DF2, 7 differences between them of over 0.2 eV (0.61 on average) were 25% off, and 100% had the right sign. So rev-vdW-DF2 missed our pass mark (0.2 eV and 25%, with differences under 50% off and 85% right in sign). Trends between faces are barely tested. No measured case had a halogen, a precursor or a large ligand, or was on Mo or a compound."], "this_network": {"fragments": 72, "steps": {"with a saddle": 87, "with no saddle on their lowest proposed path": 7, "with an estimated top": 5, "dropped, since a fragment of theirs falls apart by itself": 1}, "layers": 15}, "how_steps_are_given": "Each functional's list is the reaction energy and the barrier (electronic, in eV), and log10 of the rate constant per second at 200, 300 and 400 °C. All are for the bare face, and count from reactants that lie apart, so crowding changes them. A rate is the constant times each reactant's coverage, and a landing's is for one site at its dose's pressure. The bonds and the prefactor are rev-vdW-DF2's, and the prefactor goes with the electronic barrier at 300 °C. The lists of fastest steps rank only scissions, chosen transfers and desorption, and not additions or most other reverse steps, which may be faster.", "cycle": {"simulation": "rev-vdW-DF2's at 350 °C", "outcome": "self-limited growth, off the film's composition, with solid C favoured", "its last cycle's balance for each Ir atom, to two figures, without traces but with side reactions, which an endless supply of gas can make huge": "Ir(C2H4)2Cp(g) + 0.12 Si2Cl6(g) + 0.98 H2(g) → 0.23 Ir3Si(s) + 0.3 Ir(s) + 0.92 CpH(g) + 0.077 CH3CHCH2(g) + 2 C2H4(g) + 0.7 HCl(g)", "route": "One closed route along that cycle's net flows, for one unit of Ir3Si. Others run beside it, so its net reaction needn't be the balance.", "net": {"reaction": "3 Ir(C2H4)2Cp(g) + 1/2 Si2Cl6(g) + 3 H2(g) → Ir3Si(s) + 3 CpH(g) + 6 C2H4(g) + 3 HCl(g)", "electronic energy, and free energy at 200, 300 and 400 °C with each gas at 1 bar, in eV": {"rev-vdW-DF2": [0.49, -4.02, -4.93, -5.81], "r²SCAN+rVV10": [0.87, -3.64, -4.55, -5.44], "optB88-vdW": [0.56, -3.95, -4.86, -5.74], "RPBE": [-0.47, -4.98, -5.89, -6.77]}, "agreement": "The functionals agree on the sign at 300 °C, where they differ by up to 1.34 eV, or 26% of its mean size.", "by_other_methods": {"about": "Enthalpy at 298 K, partly from measurement. The gases and the solid's free atoms are in each method, in Gaussians, with rev-vdW-DF2's vibrations. The atoms condense by their elements' measured enthalpies of sublimation (CRC Handbook, 2000), and a compound forms from its elements in rev-vdW-DF2. It has no spin–orbit coupling, whose lowering of a heavy atom would put deposition further downhill. No rate or simulation uses it. Against the tabulated enthalpies of 12 reductions of gaseous halides and oxides by H₂, the mean absolute error was 0.46 eV (20% of the mean size) in ωB97M-V, 0.55 (23%) in ωB97M(2) and 0.35 (15%) in CCSD(T). So ωB97M-V missed our pass mark (0.5 eV and 15%). On the 26 reactions by which the slabs' methods were checked, the mean absolute error was 0.72 eV (21% of the mean size) in ωB97M-V, 0.85 (25%) in ωB97M(2) and 0.32 (9.4%) in CCSD(T). On the 3 that burn ligands, the mean absolute error was 1.68 eV (2.7% of the mean size) in ωB97M-V, 1.68 (2.7%) in ωB97M(2) and 0.32 (2.1%) in CCSD(T) (on the 1 that gave a value). No scored case had Rh or Ir.", "enthalpy_at_25_°C_eV": {"CCSD(T)": 1.4, "ωB97M-V": 0.93, "ωB97M(2)": 3.33}}}, "doses": [{"dose": "Ir(C2H4)2Cp", "sum": "3 Ir(C2H4)2Cp(g) → 3 Ir(s) + 3/2 CpH(g) + 3/2 cyclo[CCHCHCHCH]* + 6 C2H4(g)", "steps": [{"step": "Ir(C2H4)2Cp(g) → Ir(C2H4)2(Cp)*", "times": "3", "rev-vdW-DF2": [-1.8, 0.0, 3.7, 3.6, 3.6], "r²SCAN+rVV10": [-2.23, 0.0, 3.7, 3.6, 3.6], "optB88-vdW": [-1.68, 0.0, 3.7, 3.6, 3.6], "RPBE": [0.26, 0.26, -6.5, -5.9, -5.4]}, {"step": "Ir(C2H4)2(Cp)* → Ir(C2H4)(Cp)* + C2H4*", "times": "3", "rev-vdW-DF2": [-0.96, 0.81, 7.4, 8.8, 9.9], "r²SCAN+rVV10": [-1.11, 0.9, 6.4, 8.0, 9.2], "optB88-vdW": [-0.98, 0.68, 8.8, 10.0, 10.9], "RPBE": [-1.2, 0.45, 11.3, 12.1, 12.6], "bonds_at_the_saddle": "Ir–C 3.20 Å", "log10_prefactor": 16.0}, {"step": "Ir(C2H4)(Cp)* → Ir(Cp)* + C2H4*", "times": "3", "rev-vdW-DF2": [-0.88, 0.6, 6.3, 7.4, 8.1], "r²SCAN+rVV10": [-1.15, 0.53, 7.1, 8.0, 8.7], "optB88-vdW": [-0.74, 0.71, 5.1, 6.4, 7.3], "RPBE": [-1.13, 0.67, 5.6, 6.8, 7.6], "bonds_at_the_saddle": "Ir–C 2.65 Å", "log10_prefactor": 12.7}, {"step": "Ir(Cp)* → Ir(cyclo[CCHCHCHCH])* + H*", "times": "3", "rev-vdW-DF2": [0.48, 1.57, -3.1, -0.4, 1.5], "r²SCAN+rVV10": [0.53, 1.74, -5.0, -2.0, 0.1], "optB88-vdW": [0.52, 1.59, -3.3, -0.6, 1.3], "RPBE": [0.98, 1.93, -7.0, -3.6, -1.3], "bonds_at_the_saddle": "C–H 1.49 Å", "log10_prefactor": 13.4}, {"step": "Ir(cyclo[CCHCHCHCH])* → Ir* + cyclo[CCHCHCHCH]*", "times": "3", "rev-vdW-DF2": [1.16, 1.57, -3.7, -0.8, 1.2], "r²SCAN+rVV10": [1.21, 1.79, -6.0, -2.7, -0.4], "optB88-vdW": [1.08, 1.45, -2.4, 0.3, 2.1], "RPBE": [1.18, 1.66, -4.6, -1.5, 0.6], "bonds_at_the_saddle": "Ir–C 2.97 Å", "log10_prefactor": 13.1}, {"step": "cyclo[CCHCHCHCH]* + H* → (Cp)*", "times": "3/2", "rev-vdW-DF2": [-0.3, 0.68, 6.0, 7.2, 8.0], "r²SCAN+rVV10": [-0.12, 1.02, 2.4, 4.3, 5.6], "optB88-vdW": [-0.42, 0.59, 7.0, 8.0, 8.8], "RPBE": [-0.39, 0.72, 5.5, 6.8, 7.8], "bonds_at_the_saddle": "C–H 1.54 Å", "log10_prefactor": 13.2}, {"step": "(Cp)* + H* → CpH*", "times": "3/2", "rev-vdW-DF2": [-0.41, 0.57, 7.0, 8.1, 8.8], "r²SCAN+rVV10": [-0.36, 0.68, 5.9, 7.1, 8.0], "optB88-vdW": [-0.42, 0.64, 6.4, 7.5, 8.3], "RPBE": [-0.34, 0.73, 5.4, 6.7, 7.6], "bonds_at_the_saddle": "C–H 1.60 Å", "log10_prefactor": 13.1}, {"step": "CpH* → CpH(g)", "times": "3/2", "rev-vdW-DF2": [1.88, 1.88, -0.7, 2.7, 5.0], "r²SCAN+rVV10": [2.28, 2.28, -4.9, -0.8, 2.0], "optB88-vdW": [1.73, 1.73, 0.9, 4.0, 6.1], "RPBE": [0.68, 0.68, 12.1, 13.1, 13.1], "log10_prefactor": 19.2}, {"step": "C2H4* → C2H4(g)", "times": "6", "rev-vdW-DF2": [1.16, 1.16, 5.3, 7.4, 8.8], "r²SCAN+rVV10": [1.43, 1.43, 2.4, 5.0, 6.7], "optB88-vdW": [1.08, 1.08, 6.2, 8.1, 9.4], "RPBE": [0.47, 0.47, 12.7, 13.1, 13.1], "log10_prefactor": 17.6}, {"step": "Ir* → Ir(s)", "times": "3", "reaction_energy_eV": {"rev-vdW-DF2": -1.2, "r²SCAN+rVV10": -1.33, "optB88-vdW": -1.1, "RPBE": -1.08}}]}, {"dose": "Si2Cl6", "sum": "3 Ir(s) + 1/2 Si2Cl6(g) → Ir3Si(s) + 3 Cl*", "steps": [{"step": "Si2Cl6(g) → Si2Cl6*", "times": "1/2", "rev-vdW-DF2": [-0.56, 0.0, 4.7, 4.7, 4.6], "r²SCAN+rVV10": [-0.66, 0.0, 4.7, 4.7, 4.6], "optB88-vdW": [-0.72, 0.0, 4.7, 4.7, 4.6], "RPBE": [0.4, 0.4, -4.2, -3.2, -2.4]}, {"step": "Si2Cl6* → SiCl2SiCl3* + Cl*", "times": "1/2", "rev-vdW-DF2": [-1.86, 0.68, 5.2, 6.4, 7.3], "r²SCAN+rVV10": [-2.12, 0.74, 4.5, 5.9, 6.8], "optB88-vdW": [-1.63, 0.72, 4.8, 6.1, 7.0], "RPBE": [-1.2, 1.11, 0.7, 2.7, 4.1], "bonds_at_the_saddle": "Si–Cl 2.25 Å", "log10_prefactor": 12.4}, {"step": "SiCl2SiCl3* → SiCl3* + SiCl2*", "times": "1/2", "rev-vdW-DF2": [-1.36, 0.38, 8.9, 9.6, 10.1], "r²SCAN+rVV10": [-1.53, 0.55, 7.0, 8.1, 8.8], "optB88-vdW": [-1.33, 0.32, 9.5, 10.1, 10.5], "RPBE": [-1.3, 0.44, 8.2, 9.0, 9.6], "bonds_at_the_saddle": "Si–Si 3.53 Å", "log10_prefactor": 12.9}, {"step": "SiCl3* → SiCl2* + Cl*", "times": "1/2", "rev-vdW-DF2": [-0.67, 0.02, 12.5, 12.5, 12.6], "r²SCAN+rVV10": [-0.78, 0.03, 12.4, 12.4, 12.5], "optB88-vdW": [-0.65, 0.02, 12.5, 12.5, 12.5], "RPBE": [-0.75, 0.05, 12.1, 12.2, 12.3], "bonds_at_the_saddle": "Cl–Si 2.49 Å", "log10_prefactor": 12.7}, {"step": "SiCl2* → SiCl* + Cl*", "rev-vdW-DF2": [-0.03, 0.36, 9.1, 9.8, 10.2], "r²SCAN+rVV10": [-0.03, 0.39, 8.7, 9.4, 10.0], "optB88-vdW": [0.01, 0.38, 8.9, 9.6, 10.1], "RPBE": [-0.24, 0.28, 9.9, 10.4, 10.8], "bonds_at_the_saddle": "Si–Cl 3.60 Å", "log10_prefactor": 12.9}, {"step": "SiCl* → Cl* + Si*", "rev-vdW-DF2": [-0.21, 0.41, 8.2, 9.0, 9.5], "r²SCAN+rVV10": [-0.24, 0.5, 7.3, 8.2, 8.8], "optB88-vdW": [-0.2, 0.36, 8.8, 9.5, 9.9], "RPBE": [-0.13, 0.58, 6.4, 7.5, 8.2], "bonds_at_the_saddle": "Si–Cl 2.14 Å", "log10_prefactor": 12.6}, {"step": "3 Ir(s) + Si* → Ir3Si(s)", "reaction_energy_eV": {"rev-vdW-DF2": -0.91, "r²SCAN+rVV10": -1.09, "optB88-vdW": -0.86, "RPBE": -0.95}}]}, {"dose": "H2", "sum": "3/2 cyclo[CCHCHCHCH]* + 3 H2(g) + 3 Cl* → 3/2 CpH(g) + 3 HCl(g)", "steps": [{"step": "H2(g) → H2*", "times": "3", "rev-vdW-DF2": [-0.06, 0.0, 5.8, 5.7, 5.7], "r²SCAN+rVV10": [-0.07, 0.0, 5.8, 5.7, 5.7], "optB88-vdW": [-0.07, 0.0, 5.8, 5.7, 5.7], "RPBE": [0.02, 0.02, 5.8, 5.7, 5.7]}, {"step": "H2* → 2 H*", "times": "3", "rev-vdW-DF2": [-0.66, 0.42, 6.4, 7.2, 7.7], "r²SCAN+rVV10": [-0.99, 0.4, 6.6, 7.3, 7.8], "optB88-vdW": [-0.51, 0.43, 6.4, 7.1, 7.7], "RPBE": [-0.48, 0.53, 5.3, 6.2, 6.9], "bonds_at_the_saddle": "H–H 0.79 Å", "log10_prefactor": 10.9}, {"step": "cyclo[CCHCHCHCH]* + H* → (Cp)*", "times": "3/2", "values": "as above"}, {"step": "(Cp)* + H* → CpH*", "times": "3/2", "values": "as above"}, {"step": "CpH* → CpH(g)", "times": "3/2", "values": "as above"}, {"step": "Cl* + H* → HCl*", "times": "3", "rev-vdW-DF2": [1.39, 1.47, -1.6, 1.0, 2.8], "r²SCAN+rVV10": [1.67, 1.75, -4.6, -1.4, 0.7], "optB88-vdW": [1.33, 1.43, -1.2, 1.3, 3.1], "RPBE": [1.32, 1.55, -2.4, 0.3, 2.2], "bonds_at_the_saddle": "Cl–H 1.55 Å", "log10_prefactor": 13.9}, {"step": "HCl* → HCl(g)", "times": "3", "rev-vdW-DF2": [0.34, 0.34, 10.9, 11.4, 11.7], "r²SCAN+rVV10": [0.39, 0.39, 10.3, 10.9, 11.4], "optB88-vdW": [0.36, 0.36, 10.6, 11.2, 11.6], "RPBE": [0.0, 0.0, 13.0, 13.1, 13.1], "log10_prefactor": 14.4}]}]}, "competing_reactions": {"fastest_steps_of_each_reactant_and_ligand": {"Ir(C2H4)2(Cp)*": [{"step": "Ir(C2H4)2(Cp)* → Ir(C2H4)(Cp)* + C2H4*", "values": "as above"}, {"step": "Ir(C2H4)2(Cp)* → Ir(C2H4)2* + (Cp)*", "note": "Its top is the highest of several saddles.", "rev-vdW-DF2": [-1.25, 0.85, 5.2, 6.8, 7.9], "r²SCAN+rVV10": [-1.41, 1.09, 2.6, 4.6, 6.0], "optB88-vdW": [-1.27, 0.62, 7.6, 8.8, 9.6], "RPBE": [-1.68, 0.49, 9.0, 9.9, 10.6], "bonds_at_the_saddle": "Ir–C 2.23 Å", "log10_prefactor": 14.2}, {"step": "Ir(C2H4)2(Cp)* → Ir(C2H4)2Cp(g)", "rev-vdW-DF2": [1.8, 1.8, 1.2, 4.5, 6.7], "r²SCAN+rVV10": [2.23, 2.23, -3.4, 0.6, 3.4], "optB88-vdW": [1.68, 1.68, 2.4, 5.5, 7.5], "RPBE": [-0.26, 0.0, 13.0, 13.1, 13.1], "log10_prefactor": 20.3}], "Si2Cl6*": [{"step": "Si2Cl6* → Si2Cl6(g)", "rev-vdW-DF2": [0.56, 0.56, 11.6, 12.4, 13.0], "r²SCAN+rVV10": [0.66, 0.66, 10.5, 11.5, 12.2], "optB88-vdW": [0.72, 0.72, 9.9, 11.0, 11.8], "RPBE": [-0.4, 0.0, 13.0, 13.1, 13.1], "log10_prefactor": 17.3}, {"step": "Si2Cl6* → SiCl2SiCl3* + Cl*", "values": "as above"}, {"step": "Si2Cl6* → 2 SiCl3*", "note": "Its top isn't a converged saddle, but is held where a learned potential's was.", "rev-vdW-DF2": [-2.55, 4.4, 5.8, 6.8], "r²SCAN+rVV10": [-2.87, 0.82, 3.8, 5.3, 6.4], "optB88-vdW": [-2.31, 0.82, 3.8, 5.3, 6.4], "RPBE": [-1.76, 1.14, 0.4, 2.5, 4.0], "log10_prefactor": 12.6}], "H2*": [{"step": "H2* → H2(g)", "rev-vdW-DF2": [0.06, 0.06, 11.8, 11.7, 11.6], "r²SCAN+rVV10": [0.07, 0.07, 11.6, 11.6, 11.5], "optB88-vdW": [0.07, 0.07, 11.7, 11.6, 11.6], "RPBE": [-0.02, 0.0, 12.6, 12.4, 12.2], "log10_prefactor": 12.2}, {"step": "H2* → 2 H*", "values": "as above"}], "C2H4*": [{"step": "C2H4* → CH2CH* + H*", "rev-vdW-DF2": [0.15, 0.71, 6.5, 7.6, 8.4], "r²SCAN+rVV10": [-0.01, 0.79, 5.7, 7.0, 7.8], "optB88-vdW": [0.28, 5.8, 7.1, 8.0], "RPBE": [0.21, 5.8, 7.1, 7.9], "bonds_at_the_saddle": "C–H 1.67 Å", "log10_prefactor": 13.9}, {"step": "C2H4* → C2H4(g)", "values": "as above"}, {"step": "C2H4* → 2 CH2*", "rev-vdW-DF2": [0.24, 1.5, -2.7, 0.0, 2.0], "r²SCAN+rVV10": [0.03, 1.63, -4.1, -1.1, 1.0], "optB88-vdW": [0.39, 1.52, -2.9, -0.1, 1.8], "RPBE": [0.37, 1.54, -3.1, -0.3, 1.7], "bonds_at_the_saddle": "C–C 2.01 Å", "log10_prefactor": 13.2}], "(Cp)*": [{"step": "(Cp)* → cyclo[CCHCHCHCH]* + H*", "rev-vdW-DF2": [0.3, 0.99, 4.2, 5.8, 7.0], "r²SCAN+rVV10": [0.12, 1.14, 2.6, 4.5, 5.9], "optB88-vdW": [0.42, 1.01, 3.9, 5.6, 6.8], "RPBE": [0.39, 1.11, 2.9, 4.7, 6.1], "bonds_at_the_saddle": "C–H 1.54 Å", "log10_prefactor": 14.5}]}, "the_precursor_alone": {"about": "One dose and purge of the precursor on the clean face at 400 °C, in rev-vdW-DF2's simulation.", "gases_given_off_less_taken_up_per_nm2": {"C2H4(g)": 11, "Ir(C2H4)2Cp(g)": -5.4, "CpH(g)": 2.8, "C2H2(g)": 0.35, "H2(g)": 0.036}, "left_on_each_nm2": {"cyclo[CCHCHCHCH]*": 2.0, "CHCHCCH*": 0.26, "Ir(cyclo[CCHCHCHCH])*": 0.18, "CHCHCHCCH*": 0.083, "CHCHCH*": 0.081}, "one_of_its_routes": "1/2 IrSi(s) + Ir(C2H4)2Cp(g) → 1/2 Ir3Si(s) + 1/2 CpH(g) + 1/2 cyclo[CCHCHCHCH]* + 2 C2H4(g)", "steps": [{"step": "Ir(C2H4)2Cp(g) → Ir(C2H4)2(Cp)*", "values": "as above"}, {"step": "Ir(C2H4)2(Cp)* → Ir(C2H4)(Cp)* + C2H4*", "values": "as above"}, {"step": "Ir(C2H4)(Cp)* → Ir(Cp)* + C2H4*", "values": "as above"}, {"step": "Ir(Cp)* → Ir(cyclo[CCHCHCHCH])* + H*", "values": "as above"}, {"step": "Ir(cyclo[CCHCHCHCH])* → Ir* + cyclo[CCHCHCHCH]*", "values": "as above"}, {"step": "cyclo[CCHCHCHCH]* + H* → (Cp)*", "times": "1/2", "values": "as above"}, {"step": "(Cp)* + H* → CpH*", "times": "1/2", "values": "as above"}, {"step": "CpH* → CpH(g)", "times": "1/2", "values": "as above"}, {"step": "C2H4* → C2H4(g)", "times": "2", "values": "as above"}, {"step": "Ir* → Ir(s)", "values": "as above"}, {"step": "3/2 IrSi(s) → 1/2 Ir3Si(s) + Si*", "times": "1/3", "reaction_energy_eV": {"rev-vdW-DF2": 0.74, "r²SCAN+rVV10": 0.88, "optB88-vdW": 0.78, "RPBE": 0.75}}, {"step": "3 Ir(s) + Si* → Ir3Si(s)", "times": "1/3", "values": "as above"}]}, "by_thermodynamics": {"about": "Each reactant's most favourable overall reaction by itself or with the film, whatever its rate, among the calculated solids and this network's gases, by rev-vdW-DF2's free energy at 300 °C.", "Ir(C2H4)2Cp": {"reaction": "1/2 IrSi(s) + Ir(C2H4)2Cp(g) → 1/2 Ir3Si(s) + 23/4 C(s) + 13/4 CH4(g)", "electronic energy, and free energy at 200, 300 and 400 °C with each gas at 1 bar, in eV": {"rev-vdW-DF2": [-5.18, -6.49, -6.73, -6.96], "r²SCAN+rVV10": [-5.34, -6.64, -6.89, -7.12], "optB88-vdW": [-5.24, -6.54, -6.79, -7.02], "RPBE": [-4.39, -5.69, -5.94, -6.17]}, "agreement": "The functionals agree on the sign at 300 °C, where they differ by up to 0.95 eV, or 14% of its mean size."}, "Si2Cl6": {"reaction": "2 IrSi(s) + Si2Cl6(g) → 1/2 Ir4Si5(s) + 3/2 SiCl4(g)", "electronic energy, and free energy at 200, 300 and 400 °C with each gas at 1 bar, in eV": {"rev-vdW-DF2": [-0.34, -0.56, -0.59, -0.63], "r²SCAN+rVV10": [-0.44, -0.66, -0.7, -0.73], "optB88-vdW": [-0.28, -0.49, -0.53, -0.57], "RPBE": [-0.38, -0.59, -0.63, -0.67]}, "agreement": "The functionals agree on the sign at 300 °C, where they differ by up to 0.17 eV, or 28% of its mean size."}, "H2": "none"}, "decomposition_in_the_gas": {"method": "Single points in Gaussian bases in our DFT code, on PBE0-D3(BJ) structures, for the single steps that a search with the learned potential OrbMol-v2 found likeliest. Saddles have transition-state theory's rates, and bonds that break without one a ceiling, from rejoining at every collision. The rates are for 10 Pa of the vapour in 100 Pa of N2, and are forward ones alone, so less is lost where the products rejoin. Surfaces, chains and routes of several steps aren't counted, and can be far faster. Against 5 measured rates of silanes' and aluminium alkyls' eliminations at high pressure, the rates were off by a mean factor of 18.1 in ωB97M-V, 19.8 in PBE0-D3(BJ) and 86.0 in r²SCAN-D4. As free-energy barriers, in ωB97M-V, 8 differences between them of over 0.2 eV (0.68 on average) were 29% off, and 100% had the right sign. So ωB97M-V missed our pass mark (tenfold, with differences under 50% off and 85% right in sign). No transition metal's rate was checked, nor the slowing at low pressure. These rates aren't in the simulation.", "Ir(C2H4)2Cp": {"fastest_at_400_°C": "Ir(C2H4)2Cp → Ir(C2H4)Cp + C2H4", "log10 of a ceiling on the calculated channels' forward rate per second at 200, 300 and 400 °C": {"ωB97M-V": [-3.6, 0.2, 2.9], "PBE0-D3(BJ)": [-4.6, -0.6, 2.2], "r²SCAN-D4": [-4.5, -0.5, 2.4], "ωB97M(2)": [-5.3, -1.1, 1.8], "CCSD(T)": [-4.0, -0.1, 2.7]}}, "Si2Cl6": {"fastest_at_400_°C": "Si2Cl6 → SiCl4 + SiCl2", "log10 of the calculated channels' forward rate per second at 200, 300 and 400 °C": {"ωB97M-V": [-7.2, -3.5, -1.0], "PBE0-D3(BJ)": [-7.7, -3.9, -1.3], "r²SCAN-D4": [-7.7, -4.0, -1.3], "ωB97M(2)": [-8.3, -4.4, -1.7], "CCSD(T)": [-8.8, -4.8, -2.1]}}, "H2": {"fastest_at_400_°C": "H2 → 2 H", "log10 of a ceiling on the calculated channels' forward rate per second at 200, 300 and 400 °C": {"ωB97M-V": [-39.8, -31.6, -25.8], "PBE0-D3(BJ)": [-38.0, -30.1, -24.5], "r²SCAN-D4": [-39.4, -31.3, -25.6], "ωB97M(2)": [-39.8, -31.6, -25.8], "CCSD(T)": [-40.2, -31.9, -26.1]}}}}, "simulated_growth": {"about": "Simulated every 25 °C. Growth is the metal's atoms a nm² in the last cycle, and counts from 0.15. It's unlimited, as in chemical vapour deposition, if it's over 30 or if a dose of the precursor by itself still deposits over a quarter as much after 200 to 1,900 s of it, on the shared steps, which lack any traps or routes that this cycle's add. That deposit may then still be changing, by tenfold or more. What one reactant deposits otherwise is named at about that share, and etching is a net loss of the metal. Such rates assume an endless supply of gas. Self-limited growth needn't be saturated, since the cycle may clear the residues that stop a reactant by itself. A window is where growth is self-limited, the metal's share of the deposit is within 9 at.% of the film's, the precursor doesn't go on depositing with its residues, and no foreign solid is named. One is named only if it's favoured at the end of every dose (in unlimited growth, of the precursor's), among the elements and the incomplete set of compounds, nearly all binary, that were calculated. The face also has to hold over one atom a nm² of each of its foreign elements, even if only in whole ligands, so a solid may be favoured within a window too. Of several, the one that gains most for each of its atoms is named, though another may be more stable. Wherever growth passed those tests as self-limited, up to five cycles were also run with the precursor's dose 100 times as long, and likewise with that of any co-reactant with Al or Zn. The precursor's part of a deposit is its metal, and that co-reactant's is all the rest. Unless that part was then under 4.5 atoms a nm², or under 7.5 times the usual growth, whole runs followed with the dose 10 and 100 times as long, and one that swings gives its mean. A rise from one length to the next is steep if each usual dose's length adds over 0.15 atoms a nm², and over a quarter of the usual growth. Growth doesn't count as self-limited where that part passes 45 atoms a nm² (80 for the precursor on a metal, with a co-reactant of Si or B, or with one of Al or Zn where the precursor alone deposits under 0.15) with or after a steep rise, even if it then levels off. Where the hundredfold dose gave under 45, but over 13.5 and over 22.5 times the usual growth, a dose 1,000 times as long was run too, which counts only if its own rise is steep. All those runs start from the clean face, which a longer dose can poison sooner, so a rise can be missed. The amounts are given up to 400 °C, and not for the further runs. All four functionals put every checked deposition from a halide, a carbonyl or RuO4 too far uphill, by about half of its enthalpy's mean size, so a lack of growth, or etching, may be false even where they agree.", "doubt": "Any metal from the precursor by itself grows at this compound face's rates, though it would soon cover the face, so such growth may be false. The precursor's carbon has no sink in the model's main runs, so any that stays shuts the face, and limits the growth by assumption. A lack of deposition by the precursor alone, or a window's upper end, is therefore no sign that it's stable. In the other limit, if its carbon can also become graphite with no barrier, which may be too easy, the precursor alone first goes on depositing at 400 °C in rev-vdW-DF2. Only bare C atoms and chains become graphite, so any other fragments can jam the face, and delay that by over 100 K.", "rev-vdW-DF2": {"outcomes": {"50 to 250 °C": "no growth of IrSi", "275 °C": "self-limited growth, off the film's composition", "300 to 375 °C": "self-limited growth, off the film's composition, with solid C favoured", "400 to 500 °C": "self-limited growth, off the film's composition", "525 to 550 °C": "growth, off the film's composition; the deposit rises steeply with a longer dose of Ir(C2H4)2Cp, to several layers", "575 to 650 °C": "unlimited growth, off the film's composition, with solid C favoured"}, "°C": [100, 150, 200, 250, 300, 350, 400], "Ir in a cycle": [0, 0, 0, 0.082, 1.6, 4.2], "Si in a cycle": [0, 0, 0, 0.083, 0.45, 0.99, 1.1], "Ir from the precursor alone, with no sink for its carbon": [0, 0, 0, 0.014, 0, 0.0071, 0.041], "Ir from the precursor alone, if its residues can form solids, and its carbon graphite, with no barrier": [0, 0, 0, 0.014, 0, 0.029, 0.44], "C left in broken ligands by its first dose": [0.061, 0.09, 0.14, 1.1, 5.0, 13, 13], "at_250_°C_where_the_cycles_give_no_growth": {"left_on_each_nm2": {"Ir(Cp)*": 2.4, "Cl*": 2.1, "Si*": 0.37, "H*": 0.24}, "most_limiting_step": "Ir(cyclo[CCHCHCHCH])* → Ir* + cyclo[CCHCHCHCH]*, in the dose and purge of Si2Cl6. Its barrier on the bare face is 1.57 eV. Made ten times faster both ways, it raises the growth a few cycles later from 0.082 to 0.39, the most of 24 tried that pile up no residue. Over the last 20 of 200 more cycles the mean growth is 0.37 with that haste, and 0.082 without. It makes a bare adatom, which real growth may not need."}}, "r²SCAN+rVV10": {"outcomes": {"50 to 350 °C": "no growth of IrSi", "375 to 400 °C": "self-limited growth", "425 to 525 °C": "self-limited growth, off the film's composition", "550 to 650 °C": "unlimited growth, off the film's composition, with solid C favoured"}, "°C": [100, 150, 200, 250, 300, 350, 400], "Ir in a cycle": [0, 0, 0, 0, 0, 0.15, 0.95], "Si in a cycle": [0, 0, 0, 0.0061, 0, 0.17, 0.91], "Ir from the precursor alone, with no sink for its carbon": [0, 0, 0, 0, 0, 0.0094, 0.008], "Ir from the precursor alone, if its residues can form solids, and its carbon graphite, with no barrier": [0, 0, 0, 0, 0, 0.016, 0.039], "still_changing_in_the_last_cycle": "300 °C", "earlier_cycles_that_did_grow_where_the_last_doesn't,_if_ten_or_more": {"350 °C": 83}, "C left in broken ligands by its first dose": [2.5, 1.9, 0.53, 0.16, 0.3, 4.2], "at_350_°C_where_the_cycles_give_no_growth": {"left_on_each_nm2": {"Si*": 2.0, "Ir(Cp)*": 2.0, "CHCHCCH*": 0.71, "Cl*": 0.41}, "most_limiting_step": "Ir(cyclo[CCHCHCHCH])* → Ir* + cyclo[CCHCHCHCH]*, in the dose and purge of Si2Cl6. Its barrier on the bare face is 1.79 eV. Made ten times faster both ways, it raises the growth a few cycles later from 0.15 to 0.64, the most of 23 tried that pile up no residue. Over the last 20 of 200 more cycles the mean growth is 0.3 with that haste, and 0.14 without. It makes a bare adatom, which real growth may not need."}}, "optB88-vdW": {"outcomes": {"50 to 225 °C": "no growth of IrSi", "250 to 275 °C": "self-limited growth, off the film's composition, with solid C favoured", "300 °C": "self-limited growth, off the film's composition", "325 to 400 °C": "self-limited growth, off the film's composition, with solid C favoured", "425 to 475 °C": "self-limited growth, off the film's composition", "500 to 525 °C": "growth, off the film's composition; the deposit rises steeply with a longer dose of Ir(C2H4)2Cp, to several layers", "550 to 650 °C": "unlimited growth, off the film's composition, with solid C favoured"}, "°C": [100, 150, 200, 250, 300, 350, 400], "Ir in a cycle": [0, 0, 0.011, 0.5, 2.9, 5.0, 5.7], "Si in a cycle": [0, 0, 0.011, 0.13, 0.65, 1.5, 1.7], "Ir from the precursor alone, with no sink for its carbon": [0, 0, 0, 0.018, 0, 0.0062, 0.1], "Ir from the precursor alone, if its residues can form solids, and its carbon graphite, with no barrier": [0, 0, 0, 0.018, 0, 0.013, 0.56], "atoms a nm² in a cycle with longer doses of Ir(C2H4)2Cp": {"250 °C": {"times as long": [1, 10, 100], "Ir": [0.5, 1.0, 4.4], "Si": [0.13, 0.13, 0.13]}}, "C left in broken ligands by its first dose": [0.093, 0.16, 0.58, 2.1, 8.0, 14, 15], "at_225_°C_where_the_cycles_give_no_growth": {"left_on_each_nm2": {"Cl*": 5.0, "Ir(Cp)*": 2.5, "H*": 0.17}, "most_limiting_step": "Ir(cyclo[CCHCHCHCH])* → Ir* + cyclo[CCHCHCHCH]*, in the dose and purge of Si2Cl6. Its barrier on the bare face is 1.45 eV. Made ten times faster both ways, it raises the growth a few cycles later from 0.048 to 0.16, the most of 17 tried that pile up no residue. Over the last 20 of 200 more cycles the mean growth is 0.16 with that haste, and 0.048 without. It makes a bare adatom, which real growth may not need."}}, "RPBE": {"outcomes": {"50 to 650 °C": "no growth of IrSi"}, "°C": [100, 150, 200, 250, 300, 350, 400], "Ir in a cycle": [0, 0, 0, 0, 0, 0, 0], "Si in a cycle": [0, 0, 0, 0, 0, 0, 0], "Ir from the precursor alone, with no sink for its carbon": [0, 0, 0, 0, 0, 0, 0], "Ir from the precursor alone, if its residues can form solids, and its carbon graphite, with no barrier": [0, 0, 0, 0, 0, 0, 0], "C left in broken ligands by its first dose": [0, 0, 0, 0, 0, 0, 0], "at_400_°C_where_the_cycles_give_no_growth": {"left_on_each_nm2": {}, "most_limiting_step": "Ir(C2H4)2(Cp)* → Ir(C2H4)(Cp)* + C2H4*, in the dose and purge of Ir(C2H4)2Cp. Its barrier on the bare face is 0.45 eV. Made ten times faster both ways, it raises the growth a few cycles later from 2.7e-05 to 8.7e-05, the most of 17 tried that pile up no residue. Over the last 20 of 200 more cycles the mean growth is 8.7e-05 with that haste, and 2.7e-05 without."}}, "rev-vdW-DF2, if every adsorbate crowds every other": {"50 to 200 °C": "no growth of IrSi", "225 to 250 °C": "no growth of IrSi, with solid C favoured", "275 to 375 °C": "self-limited growth, off the film's composition, with solid C favoured", "400 to 500 °C": "self-limited growth, off the film's composition", "525 to 550 °C": "growth, off the film's composition; the deposit rises steeply with a longer dose of Ir(C2H4)2Cp, to several layers", "575 to 650 °C": "unlimited growth, off the film's composition, with solid C favoured"}, "rev-vdW-DF2, if a metal atom can join or leave the film with one halogen, as at a kink": {"50 to 250 °C": "no growth of IrSi", "275 °C": "self-limited growth, off the film's composition", "300 to 375 °C": "self-limited growth, off the film's composition, with solid C favoured", "400 to 500 °C": "self-limited growth, off the film's composition", "525 to 550 °C": "growth, off the film's composition; the deposit rises steeply with a longer dose of Ir(C2H4)2Cp, to several layers", "575 to 650 °C": "unlimited growth, off the film's composition, with solid C favoured"}}, "one_simulated_cycle": {"about": "Cycle 95 of rev-vdW-DF2's simulation at 350 °C, on each nm². Only the largest amounts are given.", "doses": [{"dose": "Ir(C2H4)2Cp", "gases_given_off_less_taken_up": {"C2H4(g)": 8.4, "Ir(C2H4)2Cp(g)": -4.2, "CpH(g)": 2.2, "C2H2(g)": 0.14, "H2(g)": 0.021}, "left_after_its_purge": {"cyclo[CCHCHCHCH]*": 1.8, "CHCHCCH*": 0.48, "Ir(cyclo[CCHCHCHCH])*": 0.33, "CHCHCH*": 0.11, "Cl*": 0.085, "CHCHCHCCH*": 0.061}, "change_in_solids": {"Ir(s)": 4.0}}, {"dose": "Si2Cl6", "gases_given_off_less_taken_up": {"Si2Cl6(g)": -0.49, "CpH(g)": 0.015, "HCl(g)": 0.0055}, "left_after_its_purge": {"Cl*": 3.0, "cyclo[CCHCHCHCH]*": 1.8, "CHCHCCH*": 0.45, "Ir(cyclo[CCHCHCHCH])*": 0.33, "CHCHCH*": 0.064, "CHCHCHCCH*": 0.063}, "change_in_solids": {"Ir(s)": -3.0, "Ir3Si(s)": 0.99}}, {"dose": "H2", "gases_given_off_less_taken_up": {"H2(g)": -4.2, "HCl(g)": 3.0, "CpH(g)": 1.7, "CH3CHCH2(g)": 0.33, "C2H4(g)": 0.32, "CH4(g)": 0.0077}, "left_after_its_purge": {"CHCHCCH*": 0.46, "cyclo[CCHCHCHCH]*": 0.15, "Cl*": 0.085, "CHCHCH*": 0.053}, "change_in_solids": {"Ir(s)": 0.3}}]}, "simulated_window_up_to_400_°C": {"rev-vdW-DF2": "none", "r²SCAN+rVV10": "375 to 400 °C", "optB88-vdW": "none", "RPBE": "none", "agreement": "The functionals disagree on whether there is one.", "rev-vdW-DF2, if every adsorbate crowds every other": "none", "rev-vdW-DF2, if a metal atom can join or leave the film with one halogen, as at a kink": "none", "what the precursor's own deposition leaves of each window if its carbon can also become graphite with no barrier": {"r²SCAN+rVV10": "375 to 400 °C"}, "self-limited growth, without the window's other conditions": {"rev-vdW-DF2": "275 to 400 °C", "r²SCAN+rVV10": "375 to 400 °C", "optB88-vdW": "250 to 400 °C", "RPBE": "none"}}}